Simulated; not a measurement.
{"formula": "RhIrAsO6", "space_group": "P-31c", "property": "a calculation that gave no result", "of": {"calculation": "magnetocrystalline anisotropy", "settings": {"functional": "r2SCAN", "self-consistent": false}}, "method": {"name": "magnetocrystalline anisotropy, for the crystal as relaxed in r²SCAN", "program": "dft"}, "notes": ["The remaining notes are on the crystal's structure and ground state.", "Without a U, r²SCAN can turn an insulating oxide or halide with moments into a metal.", "The magnetic orders were compared without spin–orbit coupling, which is strong on Ir, and can change which is lowest.", "r²SCAN can give a metal moments that are too large, or that the real one lacks, and can choose the wrong order."], "structure": {"cell": {"a": 4.987, "c": 8.445}, "sites": [["Rh", "2b", 0, 0, 0], ["Ir", "2c", "1/3", "2/3", 0.25], ["As", "2d", "2/3", "1/3", 0.25], ["O", "12i", 0.0189, 0.3599, 0.6294]], "relaxed_in": "r²SCAN", "starting_structure": "a calculated one from the Alexandria database"}, "ground_state": {"method": "r²SCAN", "program": "dft", "energy_above_hull_meV_per_atom": 81, "magnetic_order": "ferromagnetic"}, "notes_on_the_results": {"notes": ["The anisotropy is not settled, since the spins' response to spin–orbit coupling could not be solved.", "The remaining notes are on the crystal's structure and ground state.", "Spin–orbit coupling takes the ground state's density of states at the Fermi level from 0.35 to 0.47 per eV per atom.", "Spin–orbit coupling takes the ground state's largest spin moment from 0.35 to 0.17 μB."]}, "run_times": {"this_calculation": ["r²SCAN single point with force-theorem magnetic anisotropy, stopped by an error (18 atoms, 320 k-points, spin-polarised): 89 s on 16 vCPUs (Intel Xeon)."]}}